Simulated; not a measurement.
{"formula": "Sr2YCu2GaO7", "space_group": "Ima2", "property": "magnetic ordering temperature, exchange couplings and magnons", "method": {"name": "r²SCAN linear response, with a classical Monte Carlo", "program": "The DFT code and UppASD 6.0.2"}, "notes": ["These values belong to the calculated collinear order, which may well not be the real one, and another order would have others.", "The spins are turned slightly, with all the electrons free to relax, and the energy is mapped on E = −Σ J e·e over pairs of unit vectors, so a positive J favours parallel spins.", "The Curie–Weiss temperature is much rougher than an ordering temperature, and can have the wrong sign where couplings compete.", "A coupling's neighbours are the number of such pairs that an atom of its first site has, on average.", "With the same couplings, quantum spins S would have mean-field and Curie–Weiss temperatures (S + 1)/S times as large as these classical ones.", "The remaining notes are on the crystal's structure and ground state.", "r²SCAN can choose the wrong magnetic order, or give one to a crystal that really has none."], "caution": "Some of these results are doubtful; see the notes after them.", "structure": {"cell": {"a": 22.901, "b": 5.462, "c": 5.369}, "sites": [["Sr", "8c", 0.1508, 0.0151, 0], ["Y", "4a", 0, 0, 0.0025], ["Cu", "8c", 0.0713, 0.5007, 0.0029], ["Ga", "4b", 0.25, 0.5699, 0.96], ["O", "4b", 0.25, 0.617, 0.6096], ["O", "8c", 0.062, 0.2466, 0.2497], ["O", "8c", 0.0644, 0.7474, 0.2556], ["O", "8c", 0.176, 0.0416, 0.5241]], "relaxed_in": "r²SCAN", "starting_structure": "a calculated one from the Materials Project"}, "values": {"neel_temperature_K": 247, "mean_field_temperature_K": 418, "curie_weiss_temperature_K": -341, "model_keeps_the_order": true, "magnon_bandwidth_meV": 456, "fastest_magnon_speed_km_per_s": 150, "mean_spins_with_what_they_induce_μB": {"Cu": 0.64}, "chief_couplings": [{"pair": "Cu–Cu", "distance_Å": 3.26, "neighbours": 1, "spins": "opposed", "J_meV": -2.7}, {"pair": "Cu–Cu", "distance_Å": 3.83, "neighbours": 4, "spins": "opposed", "J_meV": -21.1}, {"pair": "Cu–Cu", "distance_Å": 5.03, "neighbours": 4, "spins": "parallel", "J_meV": 0.5}, {"pair": "Cu–Cu", "distance_Å": 5.37, "neighbours": 2, "spins": "parallel", "J_meV": 5.2}, {"pair": "Cu–Cu", "distance_Å": 5.46, "neighbours": 2, "spins": "parallel", "J_meV": 6.3}, {"pair": "Cu–Cu", "distance_Å": 7.66, "neighbours": 4, "spins": "parallel", "J_meV": -4.6}, {"pair": "Cu–Cu", "distance_Å": 10.74, "neighbours": 2, "spins": "parallel", "J_meV": 1.7}, {"pair": "Cu–Cu", "distance_Å": 11.21, "neighbours": 2, "spins": "opposed", "J_meV": -0.13}, {"pair": "Cu–Cu", "distance_Å": 11.21, "neighbours": 4, "spins": "parallel", "J_meV": 0.0}]}, "ground_state": {"method": "r²SCAN", "program": "dft", "energy_above_hull_meV_per_atom": 0, "magnetic_order": "antiferromagnetic"}, "notes_on_the_results": {"notes": ["In this calculation it is an insulator.", "All of one atom's couplings add up to: Cu +108 meV. In such a sum each counts as positive where it favours this order. The model fades them out between 7 and 14 Å, and each sum is of the faded ones, though the chief couplings are given whole. In the model, parallel spins lie 98 meV per spin above this order, with the structure held.", "This order isn't quite stable in the model, but cooling it in UppASD finds nothing that is lower by a thousandth of its energy.", "In one direction its order has next to no stiffness, since its layers or chains are hardly coupled or since couplings cancel, and a lone layer or chain of such spins never quite orders. So the Monte Carlo's figure is only an estimate: the temperature at which the order spreads across the finite sample that was simulated, or across one of its layers. Whether and where the real crystal orders would depend on its anisotropy and on quantum fluctuations, which are left out.", "The magnons are from linear spin-wave theory without anisotropy. The long waves' speed in the slowest direction couldn't be settled.", "The response is on a k-mesh of 72 points, with a smearing of 0.05 eV.", "On Cu, r²SCAN's magnons are probably too high, as Sr₂CuO₂Cl₂'s are by nearly half.", "The remaining notes are on the crystal's structure and ground state.", "Without a U, the gap in r²SCAN of a compound with moments on an open d shell can be several times too narrow."]}, "run_times": {"this_property": ["r²SCAN single point (26 atoms, 48 k-points, spin-polarised, light settings): 16 s on 16 vCPUs (AMD EPYC).", "r²SCAN single point with exchange couplings (26 atoms, 72 k-points, spin-polarised): 4.4 min on 16 vCPUs (Intel Xeon).", "UppASD, classical Heisenberg Monte Carlo temperature scan with the model's ground state and spin waves (4 spins and 264 couplings per cell, supercells of some thousands of spins): 4.0 min on 2 vCPUs (AMD EPYC).", "Together these used 82 vCPU-minutes."]}}